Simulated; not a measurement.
{"step": "CH3* → CH2* + H*", "face": "γ-TiAl(110)", "about": "Part of a network of reactions for the thermal atomic layer deposition of TiAl on itself. The slab was cut from the crystal at rev-vdW-DF2's lattice (a = 2.808, c = 4.064 Å), and is 8.4 Å thick, with its lowest 57% of atoms held and Al outermost. Its indices are those of the usual four-atom cell, whose a is √2 times that one. In rev-vdW-DF2 it had the lowest surface energy, by only 1 to 3%, of 8 endings of 5 low-index faces that aren't polar, each in its smallest cell, at chemical potentials midway between those of the film's equilibria with its two neighbouring solids. In rev-vdW-DF2's tests of this slab with Cl, CO and an adatom, a finer k-mesh than the energies' moved an energy of adsorption by up to 0.02 eV (1.3%), a wider cell (where the site was the same) by 0.02 eV (1.4%), and more held layers by 0.09 eV (6.0%), where the percentages are of those energies' mean size. The film is taken to be this form of the crystal, though it may grow in another, or be amorphous. The clean slab has no moment in rev-vdW-DF2, but r²SCAN+rVV10 has a magnetic state that is 5 meV an atom lower, which isn't used.", "method": "Plane-wave PAW DFT in our DFT code. rev-vdW-DF2 made the structures and vibrations, from starts that learned potentials proposed, and r²SCAN+rVV10, optB88-vdW and RPBE are single points on those structures. optB88-vdW is close kin to rev-vdW-DF2, so their agreement shows little, and RPBE has no dispersion, so it binds large fragments too weakly. A star marks what is adsorbed. Each fragment is alone in its cell on a clean face, where a film that grows is crowded and rough. Energies are electronic, with no zero-point energy unless they say so. The slab is Al48Ti36, with its lowest 48 atoms held, in a cell of 1.37 nm² by 25 Å, with a dipole correction. Its k-mesh is 2×2 shifted for structures and 3×3 for energies, which are extrapolated from a Gaussian smearing of 0.2 eV. Each energy had a search for lower electronic states. rev-vdW-DF2's also tested for a magnet, and the other methods have spin only where it found one. Wavenumbers are with the slab held still, so by the reduced mass the stretch of a bond to one of its atoms is too low, by up to about half where that atom is much the lighter. Reactants and products are each at their lowest found, and apart, from runs that aren't among those timed here. Atoms count as bonded within 1.22 times the sum of their covalent radii plus 0.1 Å, and hollows of different stacking aren't told apart.", "search": "The learned potential PET-MAD began 18 scans and 40 guesses with the bonds half made, and refined the lowest, which it also tried at 24 other places. Another learned potential climbed from 32 copies of the lowest tops. DFT tried 3 of the lowest paths, and a lower one may exist. Moves between sites and conformers are taken to be faster than the step. One calculator jumped between all these structures, which is the likely cause of any warning on its trajectory's energy.", "known_errors": ["Against 15 barriers of small molecules on Ru, Rh, Ir and NiAl, derived from measurements (three are those of functionals that match molecular beams, one of them RPBE), the mean absolute error was 0.41 eV (46% of the mean size) in rev-vdW-DF2, 0.50 (55%) in r²SCAN+rVV10, 0.35 (39%) in optB88-vdW and 0.16 (18%) in RPBE. On average rev-vdW-DF2 put the 7 from the gas 0.56 eV (77%) too low, the 5 splittings on the surface 0.29 eV (31%) too low and the 3 recombinations 0.28 eV (22%) too high. In rev-vdW-DF2, 29 differences between them of over 0.2 eV (0.87 on average) were 58% off, and 86% had the right sign. So rev-vdW-DF2 missed our pass mark (0.2 eV and 25%, with differences under 50% off and 85% right in sign). RPBE met it. Trends between faces are barely tested. No measured case had a halogen, a precursor or a large ligand, or was on Mo or a silicide.", "A random 162 steps were searched again on PET-MAD alone, about three times as hard and from another seed. In rev-vdW-DF2 its top was over 0.1 eV lower (about 14% of a typical barrier) in 24, and that much higher in 11. Only 10 of the lower ones were converged saddles that lead to the products, and those were at most 0.5 eV lower.", "As a test of the program alone, VASP made r²SCAN+rVV10 single points on the same structures for 1099 steps of smaller fragments without spin. Its barriers differed from our DFT code's by a mean 0.004 eV (0.6% of their mean size), and by at most 0.03."], "outcome": "The top is a saddle that was converged on DFT's forces, with a negative curvature along its mode. DFT relaxations from its two sides gave the structures before and after it. Those could stop at 0.05 eV/Å, so either may be a shelf and no true minimum.", "reaction_energy_eV": {"rev-vdW-DF2": -0.66, "r²SCAN+rVV10": -0.76, "optB88-vdW": -0.56, "RPBE": -0.19, "range": "0.57 eV, 105% of their mean size (0.20 eV without RPBE)", "signs": "agree"}, "in_rev-vdW-DF2": {"apart": {"CH3*": "C to 1 Al", "CH2*": "C to 2 Al and 2 Ti; H to 1 Ti", "H*": "H to 1 Al and 2 Ti"}, "along_the_path": {"before": {"eV_against_the_top_on_the_structures_mesh": -0.92, "parting_C1–H3_Å": 1.1, "bonded": "C to 1 Al"}, "top": {"eV_against_the_top_on_the_structures_mesh": 0.0, "parting_C1–H3_Å": 1.58, "bonded": "C to 1 Al and 2 Ti; H to 1 Al and 2 Ti"}, "after": {"eV_against_the_top_on_the_structures_mesh": -0.62, "parting_C1–H3_Å": 2.34, "bonded": "C to 2 Al and 2 Ti; H to 2 Al and 2 Ti"}}, "at_the_top": {"bonds_to_the_slab_Å": {"C1–Al(s)": [1.94], "C1–Ti(s)": [2.55, 2.55], "H3–Al(s)": [1.8], "H3–Ti(s)": [1.91, 1.91]}, "own_bonds_Å": {"C1–H2": 1.1, "C1–H4": 1.1}, "bader_charge_e": -1.67, "bader_charges_e": {"C1": -1.08, "H2": 0.01, "H3": -0.63, "H4": 0.02}, "work_function_eV": {"clean": 4.29, "with_it": 4.2}, "d_band_centre_of_the_bonded_atoms_when_clean_eV": 1.13, "largest_move_of_a_slab_atom_Å": 0.55, "wavenumbers_cm-1": "540i 183 235 387 556 690 951 1218 1247 1277 2906 2957", "structure_Å": "C1 0.00 0.00 0.94; H2 0.38 -0.90 1.46; H3 1.33 0.02 0.09; H4 0.38 0.88 1.49; Ti(s) 0.66 1.33 -1.13; Ti(s) 0.71 -1.31 -1.13; Al(s) -1.81 0.01 0.25; Al(s) 3.13 0.02 0.02"}}, "run_times": ["a search for a fragment's poses with the learned potential PET-MAD (88 atoms): 101 s on 16 vCPUs (AMD EPYC).", "a search for a step's saddles with the learned potential PET-MAD (88 atoms): 1,605 s on 16 vCPUs (Intel Xeon).", "rev-vdW-DF2 search for a saddle and its ends in our DFT code, with the learned potential PET-MAD choosing the steps (88 atoms): 1,212 s on 16 vCPUs (AMD EPYC).", "rev-vdW-DF2 relaxation of a slab in our DFT code (84 atoms): 24 s on 16 vCPUs (AMD EPYC).", "rev-vdW-DF2 single point on a slab in our DFT code, with a search for lower electronic states, 3 runs (84 to 88 atoms): 22 to 268 s each on 16 vCPUs (AMD EPYC).", "r²SCAN+rVV10 single point on a slab in our DFT code, with a search for lower electronic states, 2 runs (84 to 88 atoms): 85 to 359 s each on 16 vCPUs (AMD EPYC, Intel Xeon).", "optB88-vdW single point on a slab in our DFT code, with a search for lower electronic states, 2 runs (84 to 88 atoms): 35 to 51 s each on 16 vCPUs (AMD EPYC).", "RPBE single point on a slab in our DFT code, with a search for lower electronic states, 2 runs (84 to 88 atoms): 26 to 34 s each on 16 vCPUs (AMD EPYC).", "searches for saddles and their ends with a learned potential, and not DFT (88 atoms): 17 s on one shared H100.", "rev-vdW-DF2 force constants of an adsorbate by finite differences in our DFT code (88 atoms): 438 s on 16 vCPUs (Intel Xeon)."]}